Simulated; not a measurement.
{"formula": "ZnInVF6", "space_group": "C2", "property": "magnetic ground state among collinear orders", "method": {"name": "r²SCAN+U (U = 1 eV on V)", "program": "dft", "known_error": "On oxides and halides with a U in our tests, it told rightly whether a magnet has a net moment or is an antiferromagnet in 158 of 184, missed measured ordered moments by 0.3 μB on average, and gave an order to 10 of 11 that really have none. Its competing phases and elements may have used one too. Put on one zero, their energies agreed within 0.13 meV per atom in nine of ten, but about one magnetic run in fifty ended in another state."}, "notes": ["The moments are spins alone, and a site's is that within a sphere whose radius is about 0.4 of its atom's shortest bond.", "In our tests on five chlorides and bromides, the gap in r²SCAN with a U was up to 1.5 eV too narrow. We have tested no fluoride, whose gap may be several eV too narrow.", "With a U, an order of the d orbitals can distort a crystal far more than it really does."], "caution": "Some of these results are doubtful; see the notes after them.", "structure": {"cell": {"a": 5.393, "b": 9.181, "c": 5.9, "beta": 90.64}, "sites": [["Zn", "2a", 0, 0, 0], ["In", "2b", 0, 0.6768, 0.5], ["V", "2a", 0, 0.3373, 0], ["F", "4c", 0.1194, 0.1741, 0.1834], ["F", "4c", 0.182, 0.4732, 0.1853], ["F", "4c", 0.1958, 0.8531, 0.184]], "relaxed_in": "r²SCAN+U (U = 1 eV on V)", "starting_structure": "a calculated one from the Alexandria database"}, "values": {"magnetic_order": "ferromagnetic", "kind_of_order_is_decided_in_this_method": false, "net_moment_μB_per_formula_unit": 2.0, "magnetisation_T": 0.16, "site_moments_μB": {"V": 1.54}, "list_of_orders": [{"order": "parallel spins", "energy_meV_per_magnetic_atom": 0}, {"order": "spins opposed in none of the V–V pairs at 5.32 Å and all at 5.90 Å", "energy_meV_per_magnetic_atom": 0.1}, {"order": "spins opposed in half of the V–V pairs at 5.32 Å and none at 5.90 Å", "energy_meV_per_magnetic_atom": 0.1}, {"order": "spins opposed in half of the V–V pairs at 5.32 Å and all at 5.90 Å", "energy_meV_per_magnetic_atom": 0.2}, {"order": "spins opposed in all of the V–V pairs at 5.32 Å and all at 5.90 Å", "energy_meV_per_magnetic_atom": 0.2}]}, "ground_state": {"method": "r²SCAN+U", "program": "dft", "energy_above_hull_meV_per_atom": 49}, "notes_on_the_results": {"notes": ["By their coarse meshes of k-points, the list's energies can be several meV off.", "The lowest orders that were compared lie within 1 meV per magnetic atom of each other, so in this method the crystal would order only below about 10 K, if at all, unless other pairs of spins couple more strongly.", "The crystal's relaxation began in space group P312 with 9 atoms in the primitive cell, and didn't keep that symmetry.", "The magnetic order is undecided, since the lowest states are too close to rank with confidence. One of them has opposed spins and no net moment, and the values are for another.", "This is the lowest state found from seven collinear starts. The list's distances and energies, per V, are from rougher runs with fewer k-points, on the structure relaxed from parallel spins. With the full k-points, and relaxed only where that promised a gain, the best other state lies 0.1 meV per V higher. The gap depends on the order: in r²SCAN+U and on the same k-points, another state, with opposed spins and no net moment, has a gap that is 0.13 eV wider. The list leaves out further states, from +0.2 up.", "The electrons with a U may settle in several states, and this is the lowest that a search found in this cell. The orbitals with a U have less symmetry than the starting structure, and the atoms were free to follow. A run that starts from free atoms' orbitals, with high parallel spins, ends instead in a metal. That lies 46 meV per atom above the lowest state that a search of the orbitals finds, with both on a starting guess that a learned potential had relaxed and DFT hadn't."]}}